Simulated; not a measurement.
{"formula": "Lu2Cu2O5", "space_group": "Pna2_1", "property": "effective masses", "method": {"name": "r²SCAN without spin–orbit coupling or phonons, as the bare bands' conductivity masses, averaged over each edge's carriers at 300 K", "program": "The DFT code and BoltzTraP2 26.3.1", "known_error": "We have no test on magnets or on bands as narrow as its electrons' and holes', whose masses depend strongly on the functional, and whose real carriers often hop as small polarons."}, "notes": ["A carrier's mass is the harmonic mean over directions.", "The distance to the next band is the least at one k-point, among the states within 0.1 eV of the edge.", "r²SCAN puts lutetium's filled 4f level too high, so it may form the valence top here or mix into it, where a real crystal's doesn't.", "The moments are held in their order, which a real crystal may have lost at 300 K. Another order, even of nearly the same energy, can halve or double a heavy mass.", "Values are capped at 50 mₑ. A heavier mass is only rough, and the interpolation's noise can make it far too light.", "Coordinates of k are in the reciprocal axes of the conventional cell.", "The remaining notes are on the crystal's structure and ground state.", "r²SCAN can choose the wrong magnetic order, or give one to a crystal that really has none."], "caution": "Some of these results are doubtful; see the notes after them.", "values": {"electron_mass_mₑ": 9.8, "electron_masses_by_direction_mₑ": {"along b": 5.7, "along a": 8.1, "along c": "over 50"}, "electron_density_of_states_mass_mₑ": 12, "effective_density_of_conduction_states_at_300_K_per_cm3": 1.1e+21, "conduction_bottom_at": "near k = (0.44, 0, 0)", "distance_to_the_next_conduction_band_of_its_spin_eV": 0.0, "hole_mass_mₑ": 14, "hole_masses_by_direction_mₑ": {"along c": 11, "along a": 11, "along b": 28}, "hole_density_of_states_mass_mₑ": 13, "effective_density_of_valence_states_at_300_K_per_cm3": 1.2e+21, "valence_top_at": "zone-boundary point k = (0, 0, 0.5)", "distance_to_the_next_valence_band_of_its_spin_eV": 0.0}, "structure": {"cell": {"a": 10.689, "b": 3.404, "c": 12.34}, "sites": [["Lu", "4a", 0.0423, 0.2174, 0], ["Lu", "4a", 0.208, 0.2168, 0.3288], ["Cu", "4a", 0.0112, 0.3436, 0.7173], ["Cu", "4a", 0.2382, 0.1516, 0.612], ["O", "4a", 0.0712, 0.2806, 0.5665], ["O", "4a", 0.076, 0.724, 0.3572], ["O", "4a", 0.1248, 0.3255, 0.1645], ["O", "4a", 0.1782, 0.2139, 0.7633], ["O", "4a", 0.1743, 0.7193, 0.9723]], "relaxed_in": "r²SCAN", "starting_structure": "a measured one from the Crystallography Open Database"}, "ground_state": {"method": "r²SCAN", "program": "dft", "energy_above_hull_meV_per_atom": 33, "magnetic_order": "antiferromagnetic"}, "notes_on_the_results": {"notes": ["Electrons, whose edge lies at a point near k = (0.44, 0, 0): 5.65 mₑ along b, 8.13 along a and 200 along c, with a harmonic mean of 9.84. Their density-of-states mass, with all bands and valleys, is 12.2 mₑ. At the edge's own wavevector, the next band of its spin lies 0.01 eV higher. Among the states within 0.1 eV of the edge, that vertical distance falls to zero.", "HSE06 puts the conduction bottom at zone-boundary point k = (0, 0.5, 0), so the electrons' masses may differ from these.", "The gap of these bands, 1.47 eV, is well under HSE06's, 3.63, but HSE06 can overstate the gaps of such compounds, so either may be the nearer.", "The remaining notes are on the crystal's structure and ground state.", "Without a U, the gap in r²SCAN of a compound with moments on an open d shell can be several times too narrow."]}, "run_times": {"this_property": ["r²SCAN single point with band energies, 12 runs (36 atoms, 108 k-points, spin-polarised): from 80 s (bands at 2 k-points) to 4.0 min (bands at 135 k-points) on 16 vCPUs (AMD EPYC), summing to 37 min.", "BoltzTraP2, band interpolation and Boltzmann transport (36 atoms, 18 bands, 532 irreducible k-points): 8 s on 4 vCPUs (AMD EPYC).", "Together these used 9.9 vCPU-hours."]}}